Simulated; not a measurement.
{"formula": "CsCaPS4", "space_group": "P2_1/m", "property": "spin–orbit splittings at the band edges", "method": {"name": "r²SCAN with spin–orbit coupling", "program": "dft", "known_error": "In our tests on 11 semiconductors with no atom heavier than tellurium, r²SCAN's split-off energies were typically 5% under the measured ones (in Carrier and Wei, arXiv:cond-mat/0403409), while its gaps are usually too narrow, and its spin splittings have had only one test against measurement (Sakano et al., arXiv:1205.3005)."}, "notes": ["The bands, and so the gap, were made self-consistent with spin–orbit coupling, with no atom moved.", "The crystal has an inversion, which with time reversal keeps every level twofold, so no band's spins are split.", "Coordinates of k are in the reciprocal axes of the conventional cell.", "The remaining notes are on the crystal's structure and ground state.", "The gap in r²SCAN+rVV10 is typically 20 to 30% too narrow, by our tests."], "values": {"r²SCAN_gap_without_the_coupling_eV": 3.08, "r²SCAN_gap_with_the_coupling_eV": 3.08, "valence_top_at": "near k = (0.25, 0, −0.37)", "conduction_bottom_at": "zone-boundary point k = (0.5, 0, 0)", "valence_spin_splitting_meV": 0, "valence_spin_splitting_coefficient_α_eV_Å": 0, "conduction_spin_splitting_meV": 0, "conduction_spin_splitting_coefficient_α_eV_Å": 0}, "structure": {"cell": {"a": 6.349, "b": 6.716, "c": 9.302, "beta": 109.45}, "sites": [["Cs", "2e", 0.216, 0.25, 0.4295], ["Ca", "2e", 0.2693, 0.25, 0.9574], ["P", "2e", 0.6962, 0.25, 0.8273], ["S", "2e", 0.8898, 0.25, 0.0515], ["S", "2e", 0.8859, 0.25, 0.6887], ["S", "4f", 0.5097, 0.506, 0.2117]], "relaxed_in": "r²SCAN+rVV10", "starting_structure": "a calculated one from the Alexandria database"}, "ground_state": {"method": "r²SCAN+rVV10", "program": "dft", "energy_above_hull_meV_per_atom": 0, "magnetic_order": "none"}, "notes_on_the_results": {"notes": ["Without the coupling, neither edge is a threefold level that lies clear of the other bands, so no split-off energy is given."]}, "run_times": {"this_property": ["r²SCAN single point (14 atoms, 24 k-points): 9 s on 4 vCPUs (Intel Xeon).", "r²SCAN single point (14 atoms, 120 k-points): 9 s on 16 vCPUs (AMD EPYC).", "r²SCAN single point with band energies, 2 runs (14 atoms, 24 k-points): 8 s (bands at 45 k-points) and 13 s (bands at 86 k-points) on 16 vCPUs (AMD EPYC).", "r²SCAN+SOC single point with band energies (14 atoms, 24 k-points, with a search for the band edges over many further k-points): 18 s on 16 vCPUs (AMD EPYC).", "Together these used 13 vCPU-minutes."]}}